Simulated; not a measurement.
{"material": "amorphous SiO₂/largely crystalline HfO₂ with an oxide layer of 75% W and 25% Rb", "family": "dipole layers between amorphous silica and largely crystalline hafnia", "design": {"dopant": "W", "codopant": "Rb", "share": 25}, "added_cations_1e14_per_cm2": {"Rb": 1.81, "W": 5.44}, "method": "Learned potentials made this structure. NEP89 quenched the two films, and PET-MAD relaxed them, and then, with every mass set to 25 u, melted the middle of the stack at 5000 K, held it at 3200 K for 4.5 ps, cooled it to 1400 K in 9 ps and then to 100 K, and relaxed it. r²SCAN at 500 eV (PAW, Γ point, dipole correction) then relaxed it for up to 12 steps, towards 0.12 eV/Å. Atoms tagged 0 stayed where the potentials put them, and those tagged 2 moved as one body. The undoped stacks' and crystalline oxides' values were calculated beforehand in the DFT code, with the same PAW files. A threshold shift is the vacuum step of a blank, which is the same stack with a layer of HfO₂, less this stack's.", "check_against_measurements": "This method missed its check: for six elements, differences between mean shifts were 0.32 V off, where 0.25 was allowed and predicting no change gives 0.44. That supports a large change's direction, and not its size. The other quantities are unchecked. No measured shift was compared for Rb. No measured shift was compared for W.", "limits": "There is no silicon channel, gate metal or fixed charge, and the layer was put at the interface by hand. The potentials have no explicit long-range electrostatics. PET-MAD's energies favour large dipoles more than r²SCAN's do, so it probably exaggerates differences between layers. The slab's free faces can set its gap. The melt's height is fixed by an assumed volume for each oxide, which the added thickness mostly repeats.", "note": "This is one small glass. Its step scatters from glass to glass by 0.6 to 1.2 V, depending on the layer, so only the mean of many is a prediction. A state's shares are as the DFT code divides it among the atoms, and another division would give other shares.", "zero_of_the_shifts": "The blank only adds HfO₂ to HfO₂, which should shift nothing, yet its vacuum step lies 0.26 ± 0.05 V from that of the stack with no layer, for an unknown cause. So the zero of these shifts is unsure by about that much, and those from the blank were mostly more negative than the measured ones.", "threshold_shift_of_all_cells_V": {"mean": -0.943, "standard_error": 0.091, "cells": 125, "mean_from_the_stack_with_no_layer": -0.665}, "r2SCAN": {"vacuum_step_hafnia_less_silica_eV": 1.565, "slab_gap_eV": 2.158, "highest_filled_state_shares": {"O": 0.95, "Si": 0.0, "Hf": 0.05, "Rb": 0.0, "W": 0.0}, "lowest_empty_state_shares": {"O": 0.59, "Si": 0.39, "Hf": 0.0, "Rb": 0.02, "W": 0.0}, "threshold_shift_V": -3.205, "largest_force_left_eV_per_angstrom": 1.126, "dopants": {"Rb": {"effective_coordination_number": 4.07, "oxygen_bond_angstrom": 2.855, "share_of_its_oxygens_on_Si": 0.4, "share_of_its_oxygens_on_Hf": 0.1}, "W": {"effective_coordination_number": 4.24, "oxygen_bond_angstrom": 1.815, "share_of_its_oxygens_on_Si": 0.04, "share_of_its_oxygens_on_Hf": 0.64}}, "Si_O_Si_bridges": 47, "oxygens_on_one_Si": 2, "O_O_bonds": 0}, "HSE06_on_that_structure": {"vacuum_step_hafnia_less_silica_eV": 1.536, "slab_gap_eV": 3.169}, "structure_from_the_learned_potentials": {"cell_angstrom": [10.5, 10.5, 30.0], "elements": "O O Si O Si O Si O O O O Si O Si O O Si O O O O O O Si O O O O Si O O O Si Si Si O O Si O O Si O Si O O Si Si O O Si O Si Si O Si Si O O O O O O O O O O O Si O O Si Si O O Hf Hf O O O Hf Hf O O O O Hf Hf O Hf O Hf Hf O O O O O O O Hf Hf O O O O O O O O O Hf Hf O O O Hf Hf O O Hf O Hf O O O O Hf O Hf Hf O Hf Hf O O O O O Hf O Hf O O O O O O O Rb W O O W W O O O O O O O O O O W O Rb W W O O", "tags": "000011001110110101010000001100001000010110110011101011110100011001001010111221221112122122212111212211112111122112121222212221112221122212121221111111111111111111111111111", "positions_angstrom": [[2.664, 7.051, 7.266], [5.564, 3.476, 7.738], [6.219, 0.589, 6.768], [2.446, 10.055, 8.678], [4.07, 4.149, 11.594], [7.801, 9.976, 10.235], [6.163, 3.412, 6.237], [1.375, 8.033, 5.233], [7.469, 9.269, 12.761], [6.622, 6.674, 9.91], [9.581, 8.325, 11.695], [8.824, 4.387, 7.055], [4.752, 5.67, 11.64], [5.975, 2.077, 13.131], [7.292, 1.156, 7.88], [0.464, 5.816, 11.121], [5.41, 6.345, 5.744], [4.031, 7.141, 9.608], [6.736, 7.254, 5.434], [9.994, 0.036, 9.216], [0.376, 8.959, 7.485], [8.032, 5.595, 7.735], [9.531, 3.603, 8.295], [0.558, 3.048, 8.317], [3.46, 4.846, 8.316], [6.916, 9.828, 6.033], [4.807, 3.141, 12.629], [7.455, 2.437, 12.444], [0.179, 8.973, 5.886], [4.008, 6.889, 5.05], [3.392, 2.081, 8.338], [5.607, 4.732, 5.42], [0.863, 4.186, 11.172], [7.649, 8.38, 6.225], [3.836, 6.4, 8.193], [9.908, 4.815, 5.914], [5.872, 1.86, 5.77], [8.611, 9.665, 11.665], [5.21, 6.528, 7.342], [0.934, 8.343, 9.965], [8.867, 2.134, 11.661], [7.77, 8.082, 7.835], [5.212, 6.965, 10.711], [9.217, 6.858, 9.601], [9.162, 8.438, 5.587], [3.307, 0.58, 7.715], [7.83, 6.791, 8.798], [9.345, 0.59, 12.082], [10.106, 3.258, 11.794], [0.934, 4.253, 5.809], [9.538, 5.007, 16.799], [4.21, 3.451, 8.601], [8.363, 0.645, 9.187], [5.501, 0.513, 12.616], [0.817, 9.562, 8.868], [5.85, 9.406, 12.732], [0.987, 2.714, 5.187], [4.487, 3.469, 10.185], [1.383, 4.032, 7.338], [1.86, 5.415, 5.176], [4.829, 0.07, 7.464], [1.133, 3.309, 9.799], [8.486, 2.001, 10.074], [2.594, 0.757, 6.26], [7.766, 3.491, 6.256], [1.142, 2.282, 15.725], [0.278, 0.039, 5.38], [2.464, 6.873, 5.646], [5.324, 8.362, 11.56], [0.528, 1.597, 7.569], [10.349, 7.302, 10.637], [1.073, 1.298, 6.039], [0.689, 8.845, 19.534], [2.894, 10.18, 19.363], [8.609, 5.497, 20.855], [2.511, 8.689, 24.53], [1.04, 8.692, 23.136], [7.741, 3.536, 20.992], [9.011, 8.7, 22.929], [2.513, 1.687, 24.529], [9.418, 8.623, 20.685], [5.099, 10.428, 21.244], [6.802, 3.205, 17.53], [1.365, 10.44, 24.95], [1.269, 4.816, 15.423], [2.512, 5.185, 24.527], [10.428, 3.438, 23.414], [5.872, 8.253, 18.931], [7.765, 5.19, 24.514], [3.81, 6.937, 24.9], [5.175, 6.939, 23.424], [3.885, 1.299, 20.356], [3.809, 10.438, 24.905], [1.103, 0.01, 17.288], [7.516, 6.611, 16.916], [2.026, 4.483, 20.715], [9.012, 1.689, 22.932], [10.004, 4.949, 19.436], [1.044, 5.187, 23.131], [5.173, 10.439, 23.426], [3.836, 5.465, 20.805], [1.002, 6.849, 17.533], [4.76, 2.027, 18.748], [9.46, 3.884, 14.268], [3.757, 8.693, 22.944], [1.608, 4.026, 18.055], [10.183, 6.857, 21.346], [4.842, 3.368, 21.132], [7.39, 1.682, 19.399], [6.287, 8.69, 23.13], [5.176, 3.438, 23.424], [2.737, 5.305, 16.775], [10.267, 3.253, 21.35], [6.289, 1.687, 23.137], [5.126, 6.937, 21.348], [10.43, 6.939, 23.412], [2.334, 8.101, 18.594], [9.062, 6.942, 24.882], [6.619, 10.437, 24.948], [7.764, 8.69, 24.516], [9.015, 5.191, 22.929], [6.233, 8.726, 20.799], [1.365, 3.439, 24.95], [9.06, 10.442, 24.892], [3.761, 1.686, 22.943], [9.599, 7.909, 15.879], [0.899, 0.35, 19.32], [2.77, 9.033, 15.914], [7.767, 1.688, 24.52], [10.427, 10.442, 23.417], [3.809, 3.434, 24.9], [5.23, 2.351, 16.596], [8.836, 1.724, 20.873], [6.289, 5.19, 23.13], [6.62, 3.442, 24.945], [1.367, 6.936, 24.945], [7.836, 9.981, 20.783], [9.06, 3.441, 24.885], [5.901, 6.511, 18.135], [3.761, 5.185, 22.943], [6.233, 3.529, 19.551], [1.043, 1.69, 23.135], [6.621, 6.941, 24.943], [10.3, 0.125, 21.149], [3.86, 6.9, 17.446], [7.138, 5.396, 19.369], [3.375, 6.38, 14.889], [2.407, 4.145, 11.812], [2.322, 0.497, 11.78], [3.481, 8.11, 14.564], [4.124, 3.986, 16.421], [1.962, 1.971, 20.072], [8.109, 1.383, 17.683], [9.451, 6.884, 17.245], [9.224, 2.336, 16.554], [6.774, 0.667, 16.795], [10.114, 2.114, 19.196], [5.216, 8.75, 14.104], [7.75, 7.351, 21.0], [2.584, 8.399, 13.128], [2.775, 6.936, 19.992], [6.007, 2.218, 14.704], [3.662, 1.066, 15.977], [9.116, 0.04, 18.216], [0.813, 3.696, 19.69], [9.094, 7.744, 18.757], [7.836, 6.329, 14.075], [10.327, 3.734, 15.736], [1.925, 0.646, 15.808], [4.726, 4.997, 19.049], [1.43, 0.104, 14.238]]}, "structure_after_r2SCAN": {"cell_angstrom": [10.5, 10.5, 30.0], "elements": "O O Si O Si O Si O O O O Si O Si O O Si O O O O O O Si O O O O Si O O O Si Si Si O O Si O O Si O Si O O Si Si O O Si O Si Si O Si Si O O O O O O O O O O O Si O O Si Si O O Hf Hf O O O Hf Hf O O O O Hf Hf O Hf O Hf Hf O O O O O O O Hf Hf O O O O O O O O O Hf Hf O O O Hf Hf O O Hf O Hf O O O O Hf O Hf Hf O Hf Hf O O O O O Hf O Hf O O O O O O O Rb W O O W W O O O O O O O O O O W O Rb W W O O", "tags": "000011001110110101010000001100001000010110110011101011110100011001001010111221221112122122212111212211112111122112121222212221112221122212121221111111111111111111111111111", "positions_angstrom": [[2.664, 7.051, 7.266], [5.564, 3.476, 7.738], [6.219, 0.589, 6.768], [2.446, 10.055, 8.678], [4.156, 4.144, 11.6], [7.854, 9.948, 10.198], [6.163, 3.412, 6.237], [1.375, 8.033, 5.233], [7.552, 9.248, 12.701], [6.646, 6.695, 9.898], [9.679, 8.323, 11.668], [8.824, 4.387, 7.055], [4.784, 5.681, 11.587], [6.116, 2.076, 13.047], [7.292, 1.156, 7.88], [0.513, 5.796, 11.097], [5.41, 6.345, 5.744], [4.056, 7.169, 9.588], [6.736, 7.254, 5.434], [10.035, 0.008, 9.201], [0.376, 8.959, 7.485], [8.032, 5.595, 7.735], [9.531, 3.603, 8.295], [0.558, 3.048, 8.317], [3.46, 4.846, 8.316], [6.916, 9.828, 6.033], [4.957, 3.183, 12.624], [7.57, 2.476, 12.327], [0.179, 8.973, 5.886], [4.008, 6.889, 5.05], [3.392, 2.081, 8.338], [5.607, 4.732, 5.42], [0.944, 4.159, 11.198], [7.649, 8.38, 6.225], [3.836, 6.4, 8.193], [9.908, 4.815, 5.914], [5.872, 1.86, 5.77], [8.683, 9.649, 11.619], [5.21, 6.528, 7.342], [0.986, 8.302, 9.927], [8.969, 2.12, 11.606], [7.77, 8.082, 7.835], [5.235, 6.986, 10.709], [9.253, 6.86, 9.58], [9.162, 8.438, 5.587], [3.307, 0.58, 7.715], [7.85, 6.793, 8.803], [9.437, 0.562, 12.015], [10.169, 3.24, 11.774], [0.934, 4.253, 5.809], [10.452, 5.211, 16.662], [4.21, 3.451, 8.601], [8.403, 0.625, 9.169], [5.637, 0.565, 12.412], [0.837, 9.544, 8.862], [5.941, 9.476, 12.657], [0.987, 2.714, 5.187], [4.527, 3.469, 10.171], [1.383, 4.032, 7.338], [1.86, 5.415, 5.176], [4.829, 0.07, 7.464], [1.155, 3.32, 9.783], [8.595, 1.979, 10.013], [2.594, 0.757, 6.26], [7.766, 3.491, 6.256], [2.262, 2.459, 15.532], [0.278, 0.039, 5.38], [2.464, 6.873, 5.646], [5.346, 8.401, 11.526], [0.528, 1.597, 7.569], [10.401, 7.262, 10.616], [1.073, 1.298, 6.039], [1.56, 8.991, 19.504], [3.796, 10.232, 19.319], [9.488, 5.631, 20.899], [3.436, 8.796, 24.548], [1.965, 8.798, 23.155], [8.654, 3.609, 20.975], [9.936, 8.807, 22.948], [3.438, 1.794, 24.548], [10.336, 8.738, 20.731], [6.013, 10.566, 21.257], [7.716, 3.358, 17.469], [2.29, 10.547, 24.969], [2.406, 4.981, 15.76], [3.437, 5.292, 24.546], [11.353, 3.545, 23.433], [6.825, 8.481, 18.962], [8.69, 5.297, 24.532], [4.735, 7.044, 24.918], [6.1, 7.046, 23.443], [4.862, 1.523, 20.466], [4.733, 10.545, 24.923], [1.904, 0.394, 17.372], [8.387, 6.743, 16.979], [2.896, 4.625, 20.742], [9.936, 1.796, 22.95], [10.871, 5.008, 19.452], [1.968, 5.294, 23.15], [6.097, 10.546, 23.445], [4.74, 5.589, 20.798], [1.805, 6.964, 17.684], [5.715, 2.123, 18.76], [10.814, 4.171, 14.166], [4.682, 8.8, 22.962], [2.558, 3.976, 18.144], [11.082, 6.95, 21.346], [5.763, 3.448, 21.106], [8.366, 1.805, 19.297], [7.212, 8.797, 23.149], [6.101, 3.545, 23.442], [3.956, 5.27, 17.156], [11.182, 3.3, 21.37], [7.214, 1.794, 23.156], [6.037, 7.041, 21.325], [11.355, 7.046, 23.431], [3.243, 8.283, 18.607], [9.987, 7.049, 24.901], [7.544, 10.544, 24.967], [8.689, 8.797, 24.534], [9.94, 5.298, 22.948], [7.152, 8.874, 20.832], [2.29, 3.546, 24.969], [9.985, 10.549, 24.911], [4.686, 1.793, 22.962], [10.492, 8.102, 15.99], [1.884, 0.474, 19.44], [3.306, 8.899, 16.318], [8.691, 1.795, 24.538], [11.352, 10.549, 23.435], [4.734, 3.541, 24.918], [6.157, 2.355, 16.655], [9.713, 1.789, 20.894], [7.214, 5.297, 23.148], [7.545, 3.549, 24.964], [2.292, 7.043, 24.964], [8.782, 10.146, 20.792], [9.984, 3.548, 24.904], [6.843, 6.729, 18.192], [4.686, 5.292, 22.962], [7.182, 3.624, 19.494], [1.968, 1.797, 23.153], [7.546, 7.048, 24.962], [11.245, 0.22, 21.2], [4.893, 7.041, 17.522], [7.948, 5.521, 19.455], [4.296, 6.466, 15.102], [2.491, 4.144, 11.79], [2.311, -0.405, 11.859], [3.831, 8.099, 14.77], [5.113, 3.997, 16.36], [2.938, 2.077, 20.189], [9.124, 1.561, 17.587], [10.435, 7.036, 17.334], [10.32, 2.545, 16.51], [7.826, 0.907, 16.575], [11.031, 2.159, 19.232], [5.329, 8.982, 14.066], [8.648, 7.487, 21.053], [2.676, 7.949, 13.471], [3.686, 7.009, 19.961], [6.31, 2.056, 14.599], [4.569, 0.977, 16.475], [9.948, 0.104, 18.003], [1.69, 3.781, 19.762], [9.946, 7.833, 18.846], [8.8, 6.453, 14.344], [11.444, 3.956, 15.754], [2.891, 0.831, 15.95], [5.48, 5.037, 18.929], [2.758, 0.022, 14.374]]}, "run_times": ["melt and quench of 2 cells with the learned potential PET-MAD, 64 runs (171 atoms): 2,789 to 5,677 s each on 4 vCPUs (AMD EPYC, Intel Xeon).", "r²SCAN relaxation, 128 runs (171 atoms): 146 to 1,477 s each on 16 vCPUs (AMD EPYC, Intel Xeon).", "HSE06 single point, 4 runs (171 atoms): 483 to 1,180 s each on 16 vCPUs (AMD EPYC, Intel Xeon)."]}